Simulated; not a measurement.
{"fragment": "cyclo[C(C(C)(CH3))CCC(C)CHCH]", "formula": "C10H5", "face": "Ru(0001)", "about": "Part of a network of reactions for the thermal atomic layer deposition of Ru on itself. The slab was cut from the crystal at rev-vdW-DF2's lattice (a = 2.711, c = 4.276 Å), and is 6.4 Å thick, with its lowest 50% of atoms held. In rev-vdW-DF2's tests of this slab with Cl, CO and an adatom, a finer k-mesh than the energies' moved an energy of adsorption by up to 0.01 eV (0.5%), a wider cell (where the site was the same) by 0.01 eV (0.6%), and more held layers by 0.07 eV (3.3%), where the percentages are of those energies' mean size.", "method": "Plane-wave PAW DFT. rev-vdW-DF2 made the structures and vibrations, from starts that learned potentials proposed, and r²SCAN+rVV10, optB88-vdW and RPBE are single points on those structures. optB88-vdW is close kin to rev-vdW-DF2, so their agreement shows little, and RPBE has no dispersion, so it binds large fragments too weakly. A star marks what is adsorbed. Each fragment is alone in its cell on a clean face, where a film that grows is crowded and rough. Energies are electronic, with no zero-point energy unless they say so. The slab is Ru100, with its lowest 50 atoms held, in a cell of 1.59 nm² by 25 Å, with a dipole correction. Its k-mesh is 2×2 shifted for structures and 3×3 shifted for energies, which are extrapolated from a Gaussian smearing of 0.2 eV. Each energy had a search for lower electronic states. rev-vdW-DF2's also tested for a magnet, and the other methods have spin only where it found one. Free molecules and solids were relaxed in rev-vdW-DF2 too, in cells and meshes of their own, and each method has one cutoff for them and the slab. Atoms count as bonded within 1.22 times the sum of their covalent radii plus 0.1 Å, and hollows of different stacking aren't told apart. Wavenumbers are with the slab held still, so by the reduced mass the stretch of a bond to one of its atoms is too low, by up to about half where that atom is much the lighter.", "search": "The learned potential PET-MAD relaxed 112 starts, which were made by docking it at random sites. It then tried 96 changes to the lowest. Another learned potential relaxed 144 more starts. DFT relaxed 4 of the proposed structures.", "known_errors": ["Against 9 binding energies of H, O and small molecules on Ru, Rh and Ir, derived from measurements, the mean absolute error was 0.33 eV (29% of the mean size) in rev-vdW-DF2, 0.49 (43%) in r²SCAN+rVV10, 0.33 (29%) in optB88-vdW and 0.29 (25%) in RPBE. In rev-vdW-DF2, all of them were too strong. RPBE's error is mostly that of NH₃ and two alkanes, which it binds too weakly or not at all. In rev-vdW-DF2, 7 differences between them of over 0.2 eV (0.61 on average) were 25% off, and 100% had the right sign. So rev-vdW-DF2 missed our pass mark (0.2 eV and 25%, with differences under 50% off and 85% right in sign). Trends between faces are barely tested. No measured case had a halogen, a precursor or a large ligand, or was on Mo or a compound.", "A random 75 early fragments were searched again, about three times as hard and from another seed. In rev-vdW-DF2 that found a state over 0.1 eV lower (3% of a mean formation energy) in 6 of them, by at most 0.8 eV. The larger ones among them had had about 50 to 65 starts on PET-MAD, where later ones have 112."], "first_starts_that_became_something_else_on_PET-MAD": {"[C][C]1[C][C][C]23[C]([CH3])[C]2[CH]3[CH]1*": 4, "cyclo[C(C(C)(CH3))CCCCCHCH]*": 3, "cyclo[C(C)CCC(CCCH3)CHCH]*": 2, "cyclo[C(C(C)(CH3))CCC(C)CCH]* + H*": 2, "others": 5}, "formation_energy_eV": {"reaction": "10 CH4(g) → cyclo[C(C(C)(CH3))CCC(C)CHCH]* + 17.5 H2(g)", "rev-vdW-DF2": 10.46, "r²SCAN+rVV10": 11.8, "optB88-vdW": 10.6, "RPBE": 13.64, "range": "3.18 eV, 27% of their mean size (1.34 eV without RPBE)", "signs": "agree"}, "in_rev-vdW-DF2": {"bonded": "C to 3 Ru (×2); C to 1 Ru (×2); C to 2 Ru", "bonds_to_the_slab_Å": {"C1–Ru(s)": [1.98, 1.99, 2.17], "C2–Ru(s)": [2.38], "C3–Ru(s)": [2.07, 2.19], "C4–Ru(s)": [2.03], "C7–Ru(s)": [1.94, 2.07, 2.11]}, "own_bonds_Å": {"C1–C2": 1.43, "C2–C3": 1.46, "C3–C4": 1.4, "C4–C5": 1.43, "C5–C6": 1.42, "C6–C7": 1.42, "C6–C8": 1.49, "C5–C12": 1.43, "C2–C14": 1.44, "C12–C14": 1.37}, "bader_charge_e": -1.3, "bader_charges_e": {"C1": -0.5, "C2": -0.03, "C3": -0.27, "C4": -0.19, "C5": 0.0, "C6": -0.0, "C7": -0.49, "C8": 0.03, "C12": -0.01, "C14": -0.01}, "work_function_eV": {"clean": 5.29, "with_it": 4.75}, "d_band_centre_of_the_bonded_atoms_when_clean_eV": -1.46, "largest_move_of_a_slab_atom_Å": 0.22, "wavenumbers_cm-1": "76 106 131 141 189 236 277 327 341 351 391 429 458 485 533 575 582 621 642 697 752 773 865 919 953 979 988 1041 1093 1194 1231 1266 1302 1332 1347 1356 1410 1424 1442 1490 2924 2984 3007 3077 3097", "poses_and_their_eV_above_it_on_the_structures_mesh": [["C to 3 Ru (×2); C to 1 Ru (×2); C to 2 Ru", 0.0], ["C to 3 Ru (×2); C to 1 Ru (×3); C to 2 Ru (×2)", 0.11], ["C to 3 Ru (×2); C to 1 Ru (×3); C to 2 Ru (×2)", 0.17], ["C to 3 Ru (×3); C to 2 Ru; C to 1 Ru", 0.27]], "structure_Å": "C1 0.00 0.00 1.26; C2 1.03 -0.15 2.25; C3 2.33 0.25 1.71; C4 3.36 -0.67 1.97; C5 3.21 -1.69 2.96; C6 3.92 -2.87 2.61; C7 4.45 -2.73 1.30; C8 4.04 -4.09 3.45; H9 4.68 -3.88 4.33; H10 3.06 -4.43 3.83; H11 4.50 -4.92 2.88; C12 2.09 -1.64 3.85; H13 2.03 -2.31 4.71; C14 0.98 -0.94 3.45; H15 0.02 -1.04 3.97; Ru(s) -1.25 -1.00 0.09; Ru(s) 1.53 -0.96 0.06; Ru(s) 0.16 1.54 0.02; Ru(s) 2.89 1.42 0.09; Ru(s) 4.33 -0.98 0.21; Ru(s) 2.88 -3.38 0.06; Ru(s) 5.77 -3.40 0.04"}, "run_times": ["a search for a fragment's poses with the learned potential PET-MAD (115 atoms): 1,113 s on 16 vCPUs (AMD EPYC).", "relaxations with a learned potential, and not DFT (115 atoms): 26 s on one shared H100.", "rev-vdW-DF2 relaxation of a slab, 5 runs (100 to 115 atoms): 82 to 699 s each on 16 vCPUs (AMD EPYC).", "rev-vdW-DF2 single point on a slab, with a search for lower electronic states, 3 runs (100 to 115 atoms): 47 to 1,155 s each on 16 vCPUs (AMD EPYC).", "r²SCAN+rVV10 single point on a slab, with a search for lower electronic states, 2 runs (100 to 115 atoms): 266 to 504 s each on 16 vCPUs (AMD EPYC).", "optB88-vdW single point on a slab, with a search for lower electronic states, 2 runs (100 to 115 atoms): 78 to 167 s each on 16 vCPUs (AMD EPYC).", "RPBE single point on a slab, with a search for lower electronic states, 2 runs (100 to 115 atoms): 54 to 152 s each on 16 vCPUs (AMD EPYC).", "rev-vdW-DF2 force constants of an adsorbate by finite differences in the DFT code, 3 runs (115 atoms): 1,361 to 1,487 s each on 16 vCPUs (AMD EPYC)."]}